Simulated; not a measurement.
{"formula": "Zr6CN3", "space_group": "R3", "property": "Bader charges", "method": {"name": "r²SCAN, with Bader's analysis of the density", "program": "our DFT code", "known_error": "In our tests on over 100 crystals, our DFT code's and VASP's mean charges of an element differed by 0.01 e in the median, and by about 0.3 e at most, in perchlorates, where our DFT code's match a calculation with all the electrons."}, "notes": ["A Bader charge is not an oxidation state: in a salt it's usually smaller, and in an alloy it also counts how the atoms share the space.", "Our own script averages the atoms' charges, and gives any maximum of the density on a bond between two like atoms of a non-metal or metalloid to those atoms.", "Electrons between the atoms, as in an electride, count as an atom's unless the density has a maximum there."], "values": {"mean_charges_e": {"Zr": 1.35, "C": -2.26, "N": -1.94}, "mean_basin_volumes_Å3": {"Zr": 15.7, "C": 14.9, "N": 12.6}}, "structure": {"cell": {"a": 5.675, "c": 15.818}, "sites": [["Zr", "9b", 0.0003, 0.674, 0], ["Zr", "9b", 0.0043, 0.3251, 0.4993], ["C", "3a", 0, 0, 0.0893], ["N", "3a", 0, 0, 0.4106], ["N", "3a", 0, 0, 0.588], ["N", "3a", 0, 0, 0.911]], "relaxed_in": "r²SCAN", "starting_structure": "a calculated one from the Alexandria database"}, "ground_state": {"method": "r²SCAN", "program": "our DFT code", "energy_above_hull_meV_per_atom": 86, "magnetic_order": "none"}, "run_times": {"this_property": ["Our DFT code, r²SCAN single point with Bader charges (10 atoms, 9×9×9 k-mesh): 12 s on 16 vCPUs (AMD EPYC)."]}}